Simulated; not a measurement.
{"title": "Cl* + H* → HCl(g), at two neighbouring top atoms (C–Cl and C–H) on otherwise H-covered diamond(111)", "sort": "recombinative desorption", "process": "epitaxy on diamond from the vapour, or its doping, pretreatment or contamination", "equation": "Cl* + H* → HCl(g)", "surface": "H-covered diamond(111): unreconstructed. Each dangling bond bears H, except at the reacting site. The site is two neighbouring top atoms (C and C), of which the first bears Cl and the second H. In the equation, * marks a group on the surface.", "series": [{"series": "recombinative desorption, as the crystal changes (reaction: Cl* + H* → HCl(g); face: (111); cover of the other sites: H; site: two neighbouring top atoms)", "what_changes": "the crystal", "here": "diamond, at two neighbouring top atoms (C–Cl and C–H)"}, {"series": "recombinative desorption, as the reaction changes (crystal: diamond; face: (111); cover of the other sites: H; site: two neighbouring top atoms)", "what_changes": "the reaction", "here": "Cl* + H* → HCl(g), at two neighbouring top atoms (C–Cl and C–H)"}, {"series": "recombinative desorption, as the face changes (reaction: Cl* + H* → HCl(g); crystal: diamond; cover of the other sites: H)", "what_changes": "the face", "here": "(111), at two neighbouring top atoms (C–Cl and C–H)"}], "method": {"slab": "The slab has 6 atomic layers, and was built at the bulk's r²SCAN+rVV10 lattice constants. Its lowest two layers are held, as is the underside's ending of H. The top's reconstruction and cover were chosen, and weren't tested against others. For this record DFT relaxed all but the 48 held atoms of the slab's 128 (C₉₆H₃₁Cl), in a periodic cell of 10.06 by 10.06 Å at 120° (0.88 nm²) that is 22.5 Å high. Any DFT that went into making the slab beforehand, as for its lattice constants, was done in our DFT code, another plane-wave PAW code.", "dft": "Plane-wave PAW DFT in VASP 6.6.1, with a cutoff of 500 eV, a 2×2 mesh of k-points shifted from Γ by 0.5 and 0.5 of a step, Gaussian smearing of 0.02 eV and a dipole correction. Each gas is one molecule in a box, at the same cutoff. The PAW datasets are VASP's C_GW_new, Cl_h and H_GW, whose projectors are applied in real space on slabs. Structures were converged on r²SCAN+rVV10's own forces, to 0.03 eV/Å unless a doubt says otherwise, by our optimiser, in which a learned potential only chooses the next point, or for some of this step's minima by a preconditioned L-BFGS on DFT's forces alone. Each energy is then a single point from a fresh start, with its total moment held at a whole number. Where a closed shell on a slab had orbitals that polarise easily, or a narrow gap, a start with opposed moments was tried too, and a triplet if that won, if the gap was narrow or, in r²SCAN+rVV10, if one atom had filled and empty levels close together. A molecule with a small gap was tried at other total moments. Other methods began from r²SCAN+rVV10's moments, and on a slab kept an open shell's total. The lowest state is given, and that search can miss a lower one. The values in HSE06-D3(BJ), rev-vdW-DF2 and RPBE are such single points on r²SCAN+rVV10's structures, and not those methods' own minima or saddles. RPBE has no dispersion term, so can put a state that dispersion binds, as it does a large adsorbed molecule, far too high. The values on a finer k-mesh are single points on the same structures. Short launches in RPBE start each run, seed its spins, and print the charges of r²SCAN+rVV10's orbitals, which they then hold still. Their energies and forces, of which VASP can warn, aren't used.", "search": "Paths were searched with the potential PET-MAD (PET-MAD-S 1.6, learned from r²SCAN without spin), with D3(BJ) added. From 1 choice of reacting atoms it relaxed 95 poses with the bonds half made, tried to climb from 2 of them to saddles, and drove the bonds from 10 other starts, and found 10 paths, repeats included. One of the lowest paths was then tried in DFT. Each saddle has a negative curvature in DFT, and was followed down on both sides. A lower path, or another reaction altogether, may exist.", "zero_point_terms": "They are harmonic, from the vibrations of 9 atoms at and around the reacting bonds, with all the others held. Each is for r²SCAN+rVV10's own states, and needn't suit a method whose value is between others. DFT's are from central differences of 0.03 Å, which soften the turning of an X–H, so that a free H₂'s or HF's reads up to about 200i cm⁻¹. "}, "known_errors": ["This sort of step missed our check against measurements. Against 6 measured barriers to the desorption of H₂ from Si, Ge and diamond, and of HCl and HBr from Ge, with zero-point terms added and the lowest of our mechanisms for each, r²SCAN+rVV10 was off by 0.33 eV on average (15% of their mean size), and too high in 4. On the same structures the error was 0.34 eV (15%) in HSE06-D3(BJ), 0.43 eV (19%) in rev-vdW-DF2, 0.49 eV (21%) in RPBE. Of 8 differences over 0.3 eV between those cases, r²SCAN+rVV10 had the right sign in 8, and was off by 0.63 eV (39%) on average. Most of the references rest on desorption peaks with an assumed prefactor, and are uncertain by about 15%. The largest misses, on diamond, are each for one mechanism. These checks, and any counts of repeated searches, are from calculations in our DFT code, another code. On our DFT code's structures for 81 cases, VASP's barriers and energies differed from that code's by a mean 0.016 eV in r²SCAN+rVV10 (1.4% of their mean size), by 0.009 eV or less in HSE06-D3(BJ) and RPBE (under 1%), and by 0.031 eV in rev-vdW-DF2 (3%). In the 38 quickest of 64 cases that were repeated whole, r²SCAN+rVV10's values differed by a median 0.013 eV (1%). But three of those searches ended with another path or site, and had values up to fourfold, or 1.5 eV, apart.", "In 94 random steps of this kind, a second search with two to four times the tries found a path more than 0.1 eV lower, or one with no barrier, in 6, where barriers averaged 1.0 eV. Six slower ones hadn't ended, and neither search can find a mechanism that wasn't among its routes.", "In our DFT code, a finer k-mesh moved barriers and reaction energies by under 0.01 eV on average (under 1%), and by 0.17 eV at most.", "Energies are electronic ones, extrapolated to no smearing, with no zero-point, thermal or entropy terms and no spin–orbit coupling. They hold for this slab and coverage, and the slab's size wasn't varied for this case."], "doubts": ["Some of these results are doubtful; see the notes after them."], "reacting_bonds": {"site_and_mechanism": "the two groups join and leave", "bonds_to_form": ["Cl128–H127"], "bonds_to_break": ["C1–H127"], "bonds_free_to_break_or_stay": ["C6–Cl128"]}, "outcome": "One saddle was found on the path.", "values": [{"quantity": "barrier", "definition": "The energy of the saddle less that of the surface before the step.", "eV": null, "withheld_because": ["The single point of the saddle, whose energy is the one used, lies 0.54 eV below the run that made its structure, so the two are probably in different electronic states."]}, {"quantity": "reverse barrier", "definition": "The energy of the saddle less that of the path's end.", "eV": null, "withheld_because": ["The single point of the saddle, whose energy is the one used, lies 0.54 eV below the run that made its structure, so the two are probably in different electronic states."]}, {"quantity": "largest rise", "definition": "Each method's own largest rise from one state to a later one, between the reactants and the products, among the states that it calculated. In r²SCAN+rVV10 it's from the surface before the step to the saddle.", "eV": null, "withheld_because": ["The single point of the saddle, whose energy is the one used, lies 0.54 eV below the run that made its structure, so the two are probably in different electronic states."]}, {"quantity": "reaction energy", "definition": "The energy of the products apart less that of the surface before the step. It's negative where the step releases energy. The surface after is the lowest of 2 relaxed forms.", "eV": {"r²SCAN+rVV10": 3.52, "HSE06-D3(BJ)": 3.69, "rev-vdW-DF2": 3.73, "RPBE": 2.88, "r²SCAN+rVV10 on a finer k-mesh": 3.52}, "agreement": "The slab's 3 methods with dispersion agree on the sign, and span 0.21 eV, or 6% of r²SCAN+rVV10's value. RPBE, without dispersion, has the same sign as r²SCAN+rVV10.", "zero_point_term_to_add_eV": {"r²SCAN+rVV10": -0.21}}, {"quantity": "reaction energy before anything leaves", "definition": "The energy of the path's end less that of the surface before the step.", "eV": {"r²SCAN+rVV10": 3.33, "HSE06-D3(BJ)": 3.51, "rev-vdW-DF2": 3.53, "RPBE": 2.96, "r²SCAN+rVV10 on a finer k-mesh": 3.33}, "agreement": "The slab's 3 methods with dispersion agree on the sign, and span 0.20 eV, or 6% of r²SCAN+rVV10's value. RPBE, without dispersion, has the same sign as r²SCAN+rVV10.", "zero_point_term_to_add_eV": {"r²SCAN+rVV10": -0.19}}, {"quantity": "desorption energy of what leaves", "definition": "The energy of the products apart less that of the path's end. It includes the surface's relaxation afterwards, and no barrier to it was searched for.", "eV": {"r²SCAN+rVV10": 0.19, "HSE06-D3(BJ)": 0.18, "rev-vdW-DF2": 0.19, "RPBE": -0.09, "r²SCAN+rVV10 on a finer k-mesh": 0.19}, "agreement": "The slab's 3 methods with dispersion agree on the sign, and span 0.01 eV, or 5% of r²SCAN+rVV10's value. RPBE, without dispersion, has the opposite sign to r²SCAN+rVV10.", "zero_point_term_to_add_eV": {"r²SCAN+rVV10": -0.03}}], "notes": ["The first search's path had its top at +3.54 eV from the surface before the step in r²SCAN+rVV10, and a saddle at which none of the step's bonds was clearly changing. So the search was repeated from another seed. That gave a path whose saddles and end reach +3.54 eV, and whose last energy, with any further reactions, is +3.52 eV. It was less sound or not clearly better, so this record gives the first. The first's last energy is +3.52 eV.", "No rate is given, since the barrier or the vibrations that were calculated don't support one.", "HSE06-D3(BJ)'s exact exchange is on VASP's coarser grid (PRECFOCK = Fast). "], "states": {"about": "All of these are r²SCAN+rVV10's, unless a key names another method. An atom's number is its place in the cell, and a bonded neighbour is any atom within about 1.3 times the sum of the covalent radii, which at a saddle can be a mere contact. Energies count from the surface before the step, with any arriving gas far away. An imaginary wavenumber is from DFT's curvature along a direction that the optimiser's model gave, so its size is roughly a lower limit. Stiff vibrations are the harmonic ones above 1300 cm⁻¹, of the atoms around the reacting bonds alone. An atom's moment is that within its Voronoi cell. A slab's gap and edges are those of the whole thin slab at its k-points, surface states and underside included, so they aren't the material's own. Those points omit Γ, so they can overstate even the slab's gap, and serve only to compare states. Where a molecule has no bound empty level, its LUMO is a state of its box. The dipole is the whole cell's, and is positive where its positive end is on top. Bader's charges are from VASP's smooth valence density, in basins that critic2 found, and in tests lay up to 0.23 e from those of our DFT code (about 6% of Si's, and 10% of H's). ", "in_order": [{"state": "the surface before the step", "is": "a minimum", "energy_eV": 0.0, "lengths_Å": {"Cl128–H127": 2.65, "C1–H127": 1.1, "C6–Cl128": 1.87}, "stiff_vibrations_per_cm": [1318, 1327, 2982], "bonded_neighbours_Å": {"C1": "H127 1.10, C29 1.53, C17 1.53, C18 1.53", "C6": "C23 1.53, C22 1.53, C18 1.53, Cl128 1.87", "H127": "C1 1.10", "Cl128": "C6 1.87"}, "bader_charges_e": {"C1": -0.01, "C6": 0.1, "H127": 0.02, "Cl128": -0.35}, "gap_eV": {"r²SCAN+rVV10": 3.43, "HSE06-D3(BJ)": 3.8}, "band_edges_from_the_vacuum_eV": {"r²SCAN+rVV10": {"highest_filled": -4.44, "lowest_empty": -1.0}, "HSE06-D3(BJ)": {"highest_filled": -4.88, "lowest_empty": -1.08}}, "dipole_e_Å": -0.28}, {"state": "the path's start", "is": "a minimum", "energy_eV": 0.0, "lengths_Å": {"Cl128–H127": 2.65, "C1–H127": 1.1, "C6–Cl128": 1.87}}, {"state": "the saddle", "is": "a saddle", "lengths_Å": {"Cl128–H127": 1.28, "C1–H127": 3.29, "C6–Cl128": 3.32}, "angles_deg": {"C1–H127–Cl128": 85, "C6–Cl128–H127": 117}, "imaginary_wavenumber_per_cm": 235, "stiff_vibrations_per_cm": [1314, 1328, 2970], "bonded_neighbours_Å": {"C1": "C18 1.47, C29 1.49, C17 1.50", "C6": "C18 1.46, C23 1.48, C22 1.49", "H127": "Cl128 1.28", "Cl128": "H127 1.28"}, "bader_charges_e": {"C1": -0.07, "C6": -0.06, "H127": 0.29, "Cl128": -0.3}, "moments_muB": {"cell": 0.0, "C6": 0.66, "C1": -0.65}, "gap_eV": {"r²SCAN+rVV10": 1.96, "HSE06-D3(BJ)": 2.64}, "dipole_e_Å": -0.19}, {"state": "the path's end", "is": "a minimum", "energy_eV": 3.33, "lengths_Å": {"Cl128–H127": 1.28, "C1–H127": 4.95, "C6–Cl128": 3.14}, "stiff_vibrations_per_cm": [1301, 2882], "bonded_neighbours_Å": {"C1": "C17 1.50, C18 1.50, C29 1.50", "C6": "C22 1.50, C23 1.50, C18 1.50", "H127": "Cl128 1.28", "Cl128": "H127 1.28"}, "bader_charges_e": {"C1": -0.07, "C6": -0.07, "H127": 0.28, "Cl128": -0.31}, "moments_muB": {"cell": 2.0, "C1": 0.74, "C6": 0.71}, "gap_eV": {"r²SCAN+rVV10": 1.94, "HSE06-D3(BJ)": 2.61}, "dipole_e_Å": -0.01}, {"state": "the surface after the step", "is": "a minimum", "stiff_vibrations_per_cm": [1304], "bonded_neighbours_Å": {"C1": "C17 1.50, C18 1.50, C29 1.50", "C6": "C22 1.50, C18 1.50, C23 1.50"}, "bader_charges_e": {"C1": -0.08, "C6": -0.08}, "moments_muB": {"cell": 2.0, "C1": 0.74, "C6": 0.74}, "gap_eV": {"r²SCAN+rVV10": 2.1, "HSE06-D3(BJ)": 2.77}, "band_edges_from_the_vacuum_eV": {"r²SCAN+rVV10": {"highest_filled": -4.0, "lowest_empty": -1.9}, "HSE06-D3(BJ)": {"highest_filled": -4.35, "lowest_empty": -1.58}}, "dipole_e_Å": -0.19}, {"state": "the leaving gas", "is": "a molecule of HCl", "lengths_Å": {"Cl128–H127": 1.28}, "stiff_vibrations_per_cm": [2980], "bonded_neighbours_Å": {"H127": "Cl128 1.28", "Cl128": "H127 1.28"}, "bader_charges_e": {"H127": 0.3, "Cl128": -0.3}, "homo_lumo_gap_eV": {"r²SCAN+rVV10": 7.79, "HSE06-D3(BJ)": 8.3}}]}, "structures": {"about": "Positions in Å of the reacting groups and the atoms that hold them, with the vacuum along +z. The slab is periodic in its plane, so two bonded atoms may be printed a cell apart. The minima and saddles are r²SCAN+rVV10's.", "the path's start": "C1 1.25 0.72 11.69; C6 2.52 2.90 11.68; C17 0.00 1.45 11.19; C18 2.52 1.45 11.21; C22 1.25 3.63 11.21; C23 3.78 3.63 11.21; C29 1.26 -0.73 11.19; H127 1.25 0.71 12.79; Cl128 2.52 2.91 13.55", "the saddle": "C1 1.26 0.71 11.59; C6 2.53 2.90 11.57; C17 0.02 1.44 11.21; C18 2.50 1.46 11.35; C22 1.27 3.62 11.21; C23 3.77 3.62 11.20; C29 1.26 -0.72 11.20; H127 1.33 0.89 14.88; Cl128 1.96 1.99 14.71", "the path's end": "C1 1.26 0.72 11.59; C6 2.52 2.91 11.59; C17 0.00 1.45 11.21; C18 2.51 1.45 11.23; C22 1.26 3.63 11.21; C23 3.77 3.63 11.21; C29 1.26 -0.72 11.21; H127 2.38 2.67 16.01; Cl128 2.45 2.79 14.73"}, "notes_on_the_results": {"doubts": ["A lower electronic state turned up at the path's end, and was relaxed there. The path itself was followed in a higher one.", "The total spin changes between the saddle and the path's end. The crossing between the spin states wasn't calculated, and may lie higher or slow the step.", "At the saddle none of the step's own bonds is clearly forming or breaking: each is either well beyond a bond's length or little changed by the unstable mode, in which H127 moves most. So it's either a very loose saddle or that of another motion on the way, such as a group's turning. Values that rest on it are this path's, and a better path may lie lower.", "The single point of the path's end has a force of 0.14 eV/Å, where the run that made its structure had 0.01."]}, "run_times": ["relaxations with the learned potential PET-MAD and D3(BJ) (128 atoms): 49 s on 8 vCPUs (AMD EPYC).", "search for the step's paths with the learned potential PET-MAD and D3(BJ), 2 runs (128 atoms): 2,811 to 2,903 s each on 16 vCPUs (AMD EPYC).", "r²SCAN+rVV10 relaxation in VASP, with the learned potential PET-MAD choosing the steps, 5 runs (126 to 128 atoms): 232 to 3,495 s each on 32 vCPUs (AMD EPYC, Intel Xeon).", "r²SCAN+rVV10 single point in VASP, after a rough start in RPBE, 21 runs (126 to 128 atoms): 260 to 5,199 s each on 32 vCPUs (AMD EPYC, Intel Xeon).", "r²SCAN+rVV10 search for saddles and their ends in VASP, with the learned potential PET-MAD choosing the steps, 4 runs (128 atoms): 4,443 to 86,467 s each on 32 vCPUs (AMD EPYC).", "r²SCAN+rVV10 relaxation of a molecule in VASP, with the learned potential PET-MAD choosing the steps (2 atoms): 92 s on 8 vCPUs (AMD EPYC).", "r²SCAN+rVV10 single point of a molecule in VASP, after a rough start in RPBE, 4 runs (2 atoms): 38 to 114 s each on 8 vCPUs (AMD EPYC, Intel Xeon).", "rev-vdW-DF2 single point of a molecule in VASP, after a rough start in RPBE, 2 runs (2 atoms): 30 to 44 s each on 8 vCPUs (AMD EPYC, Intel Xeon).", "RPBE single point of a molecule in VASP, after a rough start in RPBE, 2 runs (2 atoms): 18 to 24 s each on 8 vCPUs (AMD EPYC, Intel Xeon).", "HSE06-D3(BJ) single point of a molecule in VASP, after a rough start in RPBE, 2 runs (2 atoms): 17 to 24 s each on 8 vCPUs (Intel Xeon).", "rev-vdW-DF2 single point in VASP, after a rough start in RPBE (128 atoms): 319 s on 16 vCPUs (AMD EPYC).", "RPBE single point in VASP, after a rough start in RPBE (128 atoms): 188 s on 16 vCPUs (AMD EPYC).", "HSE06-D3(BJ) single point in VASP, after a rough start in RPBE, 7 runs (126 to 128 atoms): 1,122 to 3,365 s each on 32 vCPUs (AMD EPYC, Intel Xeon).", "rev-vdW-DF2 single point in VASP, after a rough start in RPBE, 6 runs (126 to 128 atoms): 252 to 412 s each on 32 vCPUs (AMD EPYC, Intel Xeon).", "RPBE single point in VASP, after a rough start in RPBE, 6 runs (126 to 128 atoms): 188 to 513 s each on 32 vCPUs (AMD EPYC, Intel Xeon).", "r²SCAN+rVV10 force constants by finite differences in VASP, 7 runs (126 to 128 atoms): 4,164 to 7,457 s each on 32 vCPUs (AMD EPYC, Intel Xeon).", "r²SCAN+rVV10 force constants by finite differences in VASP, 2 runs (2 atoms): 335 to 465 s each on 8 vCPUs (AMD EPYC).", "r²SCAN+rVV10 relaxation in VASP, by a preconditioned L-BFGS, 2 runs (126 to 128 atoms): 1,267 to 4,491 s each on 32 vCPUs (AMD EPYC).", "r²SCAN+rVV10 relaxation of a molecule in VASP, by a preconditioned L-BFGS (2 atoms): 81 s on 8 vCPUs (AMD EPYC)."]}